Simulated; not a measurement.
{"formula": "ScGeTaO6", "space_group": "P4_2nm", "property": "spin–orbit splittings at the band edges", "method": {"name": "r²SCAN with spin–orbit coupling", "program": "dft", "known_error": "In our tests on 11 semiconductors with no atom heavier than tellurium, r²SCAN's split-off energies were typically 5% under the measured ones (in Carrier and Wei, arXiv:cond-mat/0403409), while its gaps are usually too narrow, and its spin splittings have had only one test against measurement (Sakano et al., arXiv:1205.3005)."}, "notes": ["The bands, and so the gap, were made self-consistent with spin–orbit coupling, with no atom moved.", "The remaining notes are on the crystal's structure and ground state.", "The gap in r²SCAN is typically 20 to 30% too narrow, by our tests."], "values": {"r²SCAN_gap_without_the_coupling_eV": 2.91, "r²SCAN_gap_with_the_coupling_eV": 2.91, "valence_top_at": "Γ", "conduction_bottom_at": "Γ", "valence_spin_splitting_meV": 0, "valence_spin_splitting_coefficient_α_eV_Å": "under 0.05", "conduction_spin_splitting_meV": 0, "conduction_spin_splitting_coefficient_α_eV_Å": "under 0.05"}, "structure": {"cell": {"a": 4.649, "c": 9.135}, "sites": [["Sc", "2a", 0, 0, 0], ["Ge", "2a", 0, 0, 0.3303], ["Ta", "2a", 0, 0, 0.6673], ["O", "4c", 0.1836, 0.1836, 0.4898], ["O", "4c", 0.1962, 0.1962, 0.178], ["O", "4c", 0.208, 0.208, 0.8192]], "relaxed_in": "r²SCAN", "starting_structure": "a calculated one from the Alexandria database"}, "ground_state": {"method": "r²SCAN", "program": "dft", "energy_above_hull_meV_per_atom": 57, "magnetic_order": "none"}, "notes_on_the_results": {"notes": ["Without the coupling, neither edge is a threefold level that lies clear of the other bands, so no split-off energy is given.", "Spins at the valence edge: the band's two branches lie within 1 meV of each other. Near Γ they have no splitting that is linear in k, or one with a coefficient under 0.05 eV Å.", "Spins at the conduction edge: the band's two branches lie within 1 meV of each other. Near Γ they have no splitting that is linear in k, or one with a coefficient under 0.05 eV Å. The fit gives about 0.012, which is too small to be resolved here."]}, "run_times": {"this_property": ["r²SCAN+SOC single point with band energies (18 atoms, 75 k-points, with a search for the band edges over many further k-points): 47 s on 16 vCPUs (AMD EPYC)."]}}